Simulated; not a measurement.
{"formula": "Ag2CdGeS4", "space_group": "Pmn2_1", "property": "core-level binding energy in X-ray photoemission", "of": {"line": "Ag 3d5/2"}, "method": {"name": "HSE06 without the valence electrons' spin–orbit coupling, with a core electron taken out of one atom in a supercell of 32 atoms, and the valence electrons relaxed (ΔSCF)", "program": "dft", "known_error": "In our tests without moments, this calculation in HSE06 put 15 measured lines of elements past Ti too low by 0.4 to 2.8 eV, so only differences between one element's crystals should be set against measurements."}, "notes": ["The hole leaves the supercell charged. The DFT code adds 0.37 eV for its periodic images, with the electrons' permittivity of 6.0 to 6.5 that it gives in r²SCAN.", "Counted from the valence band's top, an energy tells as much of that top as of the atom's charge, and a spectrum that is counted from the Fermi level would lie higher.", "The energies are the calculation's own, with no measured line to set their scale. In the supercell, the DFT code's search for a lower state of the electrons was off. Satellites, vibrations and surfaces are left out.", "The remaining notes are on the crystal's structure and ground state.", "r²SCAN puts Cu's and Ag's filled d levels too high, so such a compound's gap is typically 0.6 to 1.1 eV too narrow, and can close."], "values": {"binding_energy_from_the_valence_band_top_eV": 364.92, "counted_from": "the valence band's top"}, "structure": {"cell": {"a": 7.79, "b": 7.096, "c": 6.656}, "sites": [["Ag", "4b", 0.242, 0.1725, 0], ["Cd", "2a", 0, 0.3583, 0.4812], ["Ge", "2a", 0, 0.6734, 0.9847], ["S", "2a", 0, 0.3809, 0.8657], ["S", "2a", 0, 0.68, 0.319], ["S", "4b", 0.2317, 0.8308, 0.8778]], "relaxed_in": "r²SCAN", "starting_structure": "a calculated one from the Materials Project"}, "ground_state": {"method": "r²SCAN", "program": "dft", "energy_above_hull_meV_per_atom": 0, "magnetic_order": "none"}, "notes_on_the_results": {"notes": ["The same calculation in plain r²SCAN gives 367.61 eV. Part of that difference is the core's own, and alike in all of the element's crystals."]}, "run_times": {"this_property": ["HSE06 single point (16 atoms, 32 k-points): 45 s on 16 vCPUs (AMD EPYC).", "r²SCAN DFPT permittivity and Born charges with their ground state (16 atoms, 96 k-points, further k-points of its own for the field's response): 1.7 min on 16 vCPUs (AMD EPYC).", "pydefect, image-charge correction: 1 s on 4 vCPUs (Intel Xeon).", "HSE06 ΔSCF core-level binding energy from a ground state and a spin-polarised core-hole run (32 atoms, 16 k-points): 31 min on 32 vCPUs (AMD EPYC).", "r²SCAN single point (16 atoms, 32 k-points): 14 s on 4 vCPUs (AMD EPYC).", "r²SCAN ΔSCF core-level binding energy from a ground state and a spin-polarised core-hole run (32 atoms, 16 k-points): 67 s on 16 vCPUs (AMD EPYC).", "Together these used 18 vCPU-hours."]}}